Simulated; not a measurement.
{"formula": "La4Al6O15", "space_group": "C2/c", "property": "orbital make-up of the electronic states", "method": {"name": "r²SCAN, with Löwdin's projections of the states", "program": "our DFT code", "known_error": "In our tests on 61 crystals, our DFT code and VASP agreed within 0.05 eV on a centre and 1 point on a share nine times in ten, but another choice of orbitals often changes a share by 10 to 60% of itself, and typically moves a centre by 0.1 eV, or by 0.3 for an early metal's d and 0.7 for a metal's p."}, "notes": ["Our DFT code projects the states on free atoms' orbitals, made orthogonal by Löwdin's method, and our own script averages over energy, so counts and shares are approximate.", "A shell's centre is the mean energy of the middle 80% of its filled states, over all its element's atoms, and its marks are the means around their 10% and 90% points. Its count includes its share of the bonds, so a formally empty shell has one too.", "What a shell has below the lowest energy that is counted, as in the 2s bands of N, O and F, is left out, so its count can be short.", "Energies are from the valence-band top, and states are counted down to −12 eV. A shell may have gaps between its marks, so its centre is a mean and needn't be a level. Weight in a distant band can pull a mark far out, and the centre too.", "The shares of the highest filled and the lowest empty state are means over any states that are degenerate with them. Those within 0.3 eV can differ, since a flatter band nearby can outweigh that state.", "The d shell of La is wide enough to take in part of the neighbours' states, so its weight in the filled states can be too high.", "The f shell of La is empty in the free atom, so its count is mixed in from other states, and its weight in the filled states depends much on the projection.", "r²SCAN puts the empty f levels of La too low, so their share of the lowest empty states can be too high.", "The remaining notes are on the crystal's structure and ground state.", "The gap in r²SCAN is typically 20 to 30% too narrow, by our tests."], "caution": "Some of these results are doubtful; see the notes after them.", "values": {"filled_shells": {"La 5d": {"electrons_per_atom": 1.1, "centre_eV": -2.02, "lower_mark_eV": -3.8, "upper_mark_eV": -0.7}, "La 4f": {"electrons_per_atom": 0.2, "centre_eV": -1.19, "lower_mark_eV": -3.1, "upper_mark_eV": -0.2}, "Al 3p": {"electrons_per_atom": 0.7, "centre_eV": -2.83, "lower_mark_eV": -4.1, "upper_mark_eV": -1.3}, "O 2p": {"electrons_per_atom": 5.0, "centre_eV": -1.73, "lower_mark_eV": -3.9, "upper_mark_eV": -0.3}}, "shares_within_0.3_eV_of_the_valence_band_top_percent": {"O 2p": 93, "La 5d": 2, "La 4f": 2, "Al 3p": 1, "the rest": 3}, "shares_within_0.3_eV_of_the_conduction_band_bottom_percent": {"La 4f": 37, "La 5d": 5, "Al 3p": 4, "O 2p": 4, "the rest": 49}, "shares_of_the_highest_filled_state_percent": {"O 2p": 95, "La 4f": 1, "La 5d": 1, "Al 3p": 1, "the rest": 2}, "shares_of_the_lowest_empty_state_percent": {"La 4f": 21, "La 5d": 3, "Al 3p": 3, "O 2p": 3, "the rest": 70}}, "structure": {"cell": {"a": 12.885, "b": 4.998, "c": 21.027, "beta": 93.51}, "sites": [["La", "8f", 0.1362, 0.2056, 0.3004], ["La", "8f", 0.1449, 0.2232, 0.1024], ["Al", "8f", 0.0789, 0.2603, 0.6948], ["Al", "8f", 0.0842, 0.2903, 0.9143], ["Al", "8f", 0.1626, 0.1845, 0.4748], ["O", "4e", 0, 0.8869, 0.25], ["O", "8f", 0.0313, 0.1568, 0.6192], ["O", "8f", 0.0726, 0.3928, 0.1977], ["O", "8f", 0.0792, 0.3591, 0.4206], ["O", "8f", 0.1182, 0.1404, 0.9879], ["O", "8f", 0.1792, 0.2029, 0.8614], ["O", "8f", 0.1989, 0.1041, 0.7071], ["O", "8f", 0.2065, 0.3128, 0.551]], "relaxed_in": "r²SCAN", "starting_structure": "a calculated one from the Materials Project"}, "ground_state": {"method": "r²SCAN", "program": "our DFT code", "energy_above_hull_meV_per_atom": 113, "magnetic_order": "none"}, "notes_on_the_results": {"notes": ["The rest of the states lies in shells that aren't named, such as most elements' outer s, or in no orbital, as between the atoms. At the conduction-band bottom it is so large that the named shells are a poor description. Most metals' empty p shells aren't projected on, so their neighbours' counts and shares take in part of that weight.", "The remaining notes are on the crystal's structure and ground state.", "The crystal's relaxation began in space group C2 with 50 atoms in the primitive cell, and ended within 0.03 Å of the higher symmetry of space group C2/c."]}, "run_times": {"this_property": ["Our DFT code, r²SCAN single point with density of states (50 atoms, 108 k-points, 432-point k-mesh for the density of states): 3.8 min on 16 vCPUs (AMD EPYC)."]}}